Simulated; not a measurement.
{"formula": "NaMnGe2Cl8", "space_group": "P-1", "property": "effective masses", "method": {"name": "r²SCAN+U+rVV10 without spin–orbit coupling or phonons, as the bare bands' conductivity masses, averaged over each edge's carriers at 300 K", "program": "The DFT code and BoltzTraP2 26.3.1"}, "notes": ["A carrier's mass is the harmonic mean over directions.", "The distance to the next band is the least at one k-point, among the states within 0.1 eV of the edge.", "The moments are held in their order, which a real crystal may have lost at 300 K. Another order, even of nearly the same energy, can halve or double a heavy mass.", "Values are capped at 50 mₑ. A heavier mass is only rough, and the interpolation's noise can make it far too light.", "These masses can depend strongly on the U, and with the same U two codes differed by a quarter in one of our tests. Real carriers in such a crystal may hop as small polarons, which are left out.", "The remaining notes are on the crystal's structure and ground state.", "In our tests on five chlorides and bromides, the gap in r²SCAN with a U was up to 1.5 eV too narrow.", "r²SCAN+U+rVV10 can choose the wrong magnetic order, or give one to a crystal that really has none."], "caution": "Some of these results are doubtful; see the notes after them.", "structure": {"cell": {"a": 5.935, "b": 6.599, "c": 7.73, "alpha": 92.76, "beta": 93, "gamma": 91.89}, "sites": [["Na", "1a", 0, 0, 0], ["Mn", "1b", 0, 0, 0.5], ["Ge", "2i", 0.4801, 0.5762, 0.2525], ["Cl", "2i", 0.1993, 0.1681, 0.3013], ["Cl", "2i", 0.2138, 0.7052, 0.4616], ["Cl", "2i", 0.2573, 0.6439, 0.0113], ["Cl", "2i", 0.2949, 0.1228, 0.7597]], "relaxed_in": "r²SCAN+U+rVV10 (U = 1.7 eV on Mn)", "starting_structure": "a calculated one from the Alexandria database"}, "values": {"electron_mass_mₑ": 20, "electron_masses_by_direction_mₑ": {"at 8° from a": 9.6, "at 8° from [01−1]": 34, "at 12° from [011]": "over 50"}, "electron_mass_within_layers_mₑ": 16, "electron_density_of_states_mass_mₑ": 11, "effective_density_of_conduction_states_at_300_K_per_cm3": 9.1e+20, "distance_to_the_next_conduction_band_of_its_spin_eV": 2.54, "hole_mass_mₑ": 2.3, "hole_masses_by_direction_mₑ": {"at 7° from b": 1.1, "at 10° from the normal to the bc plane": 3.9, "at 12° from c": 7.2}, "hole_mass_within_layers_mₑ": 4.8, "hole_density_of_states_mass_mₑ": 4.1, "effective_density_of_valence_states_at_300_K_per_cm3": 2.1e+20, "distance_to_the_next_valence_band_of_its_spin_eV": 0.03}, "ground_state": {"method": "r²SCAN+U+rVV10", "program": "dft", "energy_above_hull_meV_per_atom": 129, "magnetic_order": "antiferromagnetic"}, "notes_on_the_results": {"notes": ["Electrons: 9.63 mₑ at 8° from a, 33.9 at 8° from [01−1] and 60 at 12° from [011], with a harmonic mean of 20.0. Within the layers the mass runs from 9.72 mₑ at 6° from a to 44.5 at 7° from the normal to the ab plane, with a harmonic mean of 15.9. Their density-of-states mass, with all bands and valleys, is 11.0 mₑ. At the edge's own wavevector, the next band of its spin lies 2.71 eV higher. Among the states within 0.1 eV of the edge, that vertical distance falls to about 2.54 eV.", "The gap of these bands, 0.62 eV, is well under HSE06's, 1.21, but HSE06 can overstate the gaps of such compounds, so either may be the nearer.", "The magnetic cell is twice as large as the crystal's primitive cell. That folds the bands, so the next band can be the same one, brought from another wavevector."], "on_the_method": {"known_error": "We have no test on magnets or on bands as narrow as its electrons', whose masses depend strongly on the functional and the U, and whose real carriers often hop as small polarons."}}, "run_times": {"this_property": ["r²SCAN+U+rVV10 single point with band energies, 6 runs (24 atoms, 72 k-points, spin-polarised): from 26 s (bands at 2 k-points) to 5.2 min (bands at 320 k-points) on 16 vCPUs (Intel Xeon), summing to 15 min.", "BoltzTraP2, band interpolation and Boltzmann transport (24 atoms, 10 bands, 568 irreducible k-points): 6 s on 4 vCPUs (AMD EPYC).", "Together these used 3.9 vCPU-hours."]}}